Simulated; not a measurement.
{"formula": "Sr3Ag4Sn4", "space_group": "Immm", "property": "optical response and colour of a metal", "method": {"name": "r²SCAN", "program": "dft", "known_error": "In our tests on 21 metals, its reflectance near 633 nm missed the measured one by 4 percentage points in the median, but by 19 to 28 in copper, TiN and AuAl₂, and in an earlier test by 38 in VN."}, "notes": ["The spectrum is that of independent particles, without local fields or spin–orbit coupling. The free electrons' damping isn't calculated, but taken as 0.1 eV. The transitions between bands are smeared by 0.1 eV, and their lifetimes, which would smooth peaks and dips, are left out.", "A reflectance is a flat surface's at normal incidence, and the colour is that of its mirror reflection in daylight. They and ε are means over polarisations. The film is free-standing and has that mean ε, and the sunlight is AM1.5G. The sphere is far smaller than the wavelength, and a value for a range is a mean over photon energy. The dip is the lowest clear local minimum from 390 to 750 nm, and its place is only rough.", "r²SCAN puts the filled d bands of Ag too high, so any transitions from them begin too low, in a true metal by some tenths of an eV.", "The lowest plasmon is taken as the first energy at which ε₁ rises through zero with an ε₂ under 2, or under 5 if that zero is sharp. The strongest peak of energy loss can lie far higher. Over 8 eV ε₁ often grazes zero, so the plasmon can be many eV wide, and another zero could have counted. Its energy hasn't been tested against measurement."], "structure": {"cell": {"a": 4.815, "b": 7.584, "c": 15.869}, "sites": [["Sr", "2a", 0, 0, 0], ["Sr", "4j", 0.5, 0, 0.3694], ["Ag", "8l", 0, 0.3108, 0.3308], ["Sn", "4h", 0, 0.1868, 0.5], ["Sn", "4i", 0, 0, 0.2187]], "relaxed_in": "r²SCAN", "starting_structure": "a calculated one from the Alexandria database"}, "values": {"unscreened_plasma_energy_of_free_electrons_eV": 3.45, "least_unscreened_plasma_energy_over_polarisations_eV": 3.0, "polarisation_of_plasmon_and_onset": "along a", "lowest_plasmon_eV": 11.35, "interband_onset_eV": null, "reflectance_percent": {"450 nm": 46, "550 nm": 43, "633 nm": 38, "650 nm": 38}, "permittivity_at_633_nm": {"ε1": 5.0, "ε2": 11}, "dip_in_reflectance": {"wavelength_nm": 620, "reflectance_percent": 38}, "interband_ε2": {"0.5 eV": 41, "0.75 eV": 31, "1 eV": 17, "1.25 eV": 12, "1.5 eV": 8.8, "2 eV": 11, "3 eV": 15, "5 eV": 4.9}, "colour_CIELAB": {"L*": 70, "a*": -2, "b*": -5, "C*": 5}, "sunlight_absorbed_by_an_opaque_piece_percent": 50, "daylight_through_a_10_nm_film_percent": 34, "width_of_hyperbolic_range_eV": 0.0, "absorption_of_a_small_sphere_in_water_um2_per_um3": {"400 to 700 nm": 15, "700 to 1350 nm": 11}, "mean_interband_ε2_from_800_to_2500_nm": 20}, "ground_state": {"method": "r²SCAN", "program": "dft", "energy_above_hull_meV_per_atom": 32, "magnetic_order": "none"}, "notes_on_the_results": {"notes": ["The free electrons' plasma energy is 3.45 eV (3.9 along a, 3.4 along b and 3.0 along c). The plasmon is given for light polarised along a, where the crystal conducts best. That polarisation's ε₁ first rises through zero at 1.71 eV, but with an ε₂ of 8.5 that is too damped to count as a plasmon. The lowest zero that is sharp, or has little loss, is the plasmon at 11.35 eV.", "Up to 8 eV, the mean ε₂ of the transitions between bands has a local peak of 16 at 2.9 eV. For light polarised along a, the ε₂ of the transitions between bands is already over 1 at 0.3 eV, the lowest energy that is looked at, so no onset is given. A clear window, in which it stays under 1 just above the plasmon, is looked for only where the plasmon lies under 5 eV.", "At 633 nm, by axis, ε is 2.8 + 7.3i along a, 8.5 + 11i along b and 3.7 + 14i along c. Depending on the polarisation, it reflects 31% along a, 39% along b and 44% along c, a contrast of 13 points.", "Between 0.5 and 5 eV, a small sphere of it in water absorbs with its most prominent peak at 1.41 eV, where its cross-section for each volume is 15 μm² per μm³ and ε is −1.8 + 9.0i for the polarisation that absorbs most. By 5 eV that cross-section has risen further, to 100. The sphere's plasmon needs ε₁ near −3.5 and a small ε₂.", "From 2.95 eV to 3.39 eV, ε₁ is negative for one polarisation and positive for another, and that is the widest of several such stretches. But to count as hyperbolic it has to be larger in size than ε₂ in both, and no such range is 0.05 eV wide. Within that stretch it comes nearest at 3.16 eV, where ε is −1.5 + 12i along a, −4.9 + 19i along b and 0.93 + 10i along c."]}, "run_times": {"this_property": ["r²SCAN single point with independent-particle optics (11 atoms, 240 k-points, 120-point k-mesh for the optics, 178 bands, k·p interpolation between the k-points): 2.7 min on 4 vCPUs (AMD EPYC)."]}}